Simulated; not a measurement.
{"formula": "RbCa2Nb3O10", "space_group": "P4/mmm", "property": "Seebeck coefficient against doping and temperature", "of": {"carriers": "electrons"}, "method": {"name": "Boltzmann equation at a constant relaxation time, on HSE06's bands with spin–orbit coupling, as our own script fitted them to its levels and r²SCAN's", "program": "The DFT code and BoltzTraP2 26.3.1", "known_error": "In our only tests with gaps over 1 eV in r²SCAN, on three oxides and TiCoSb, whose gaps reach 2.2 eV, it fell short of all 14 measured coefficients, typically by a third. Our checks add no k-points between the lines that a note describes, so a value can occasionally be off by several times what they show, above all where many bands cross near an edge, as in a supercell."}, "notes": ["Each mass is that of one parabolic band with as many electrons and the same conductivity or Seebeck coefficient.", "While one sign of carrier conducts, the coefficient depends on how the relaxation time changes with energy, and not on its length. The second set of values has scattering in proportion to the density of states, which in doped crystals missed measurements by more, nearly always falling short, and sometimes had the wrong sign.", "Doping only moves the Fermi level in the static crystal's bands, which is crude at 10²¹ per cm³. Phonon drag and polarons are left out, and whether the crystal can be so doped or so heated isn't calculated.", "The remaining notes are on the crystal's structure and ground state.", "A real form can lie above another if it is made at high pressure or temperature. DFT can also misrank two forms, as r²SCAN puts rutile above anatase, and hcp Co above bcc.", "The gap in r²SCAN is typically 20 to 30% too narrow, by our tests."], "caution": "Some of these results are doubtful; see the notes after them.", "values": {"net_doping_per_cm3": [1e+18, 1e+19, 1e+20, 1e+21], "seebeck_coefficient_microvolt_per_K": {"300 K": [-437, -239, -59, -21], "600 K": [-504, -307, -127, -42], "900 K": [-561, -364, -183, -60]}, "seebeck_coefficient_with_scattering_by_density_of_states_microvolt_per_K": {"300 K": [-436, -238, -45, -17], "600 K": [-483, -284, -78, -34], "900 K": [-513, -314, -116, -46]}, "seebeck_coefficient_by_axis_microvolt_per_K": {"a": {"300 K": [-437, -239, -59, -21], "600 K": [-504, -307, -127, -42], "900 K": [-561, -364, -183, -60]}, "c": {"300 K": [null, null, null, null], "600 K": [null, null, null, null], "900 K": [null, null, null, null]}}, "conductivity_over_relaxation_time_1e18_per_ohm_m_s": {"300 K": [0.063, 0.63, 6.3, 48], "600 K": [0.063, 0.63, 6.0, 48], "900 K": [0.06, 0.6, 5.8, 48]}, "conductivity_over_relaxation_time_by_axis_1e18_per_ohm_m_s": {"a": {"300 K": [0.095, 0.95, 9.5, 73], "600 K": [0.094, 0.94, 9.1, 72], "900 K": [0.09, 0.9, 8.7, 71]}, "c": {"300 K": [null, null, null, null], "600 K": [null, null, null, null], "900 K": [null, null, null, null]}}, "fermi_level_above_the_conduction_band_bottom_eV": {"300 K": [-0.08, -0.01, 0.12, 0.49], "600 K": [-0.19, -0.07, 0.1, 0.49], "900 K": [-0.33, -0.15, 0.07, 0.49]}, "conductivity_mass_in_electron_masses": {"300 K": [0.44, 0.44, 0.45, 0.58], "600 K": [0.45, 0.45, 0.47, 0.59], "900 K": [0.47, 0.47, 0.49, 0.59]}, "seebeck_mass_in_electron_masses": {"300 K": [0.64, 0.62, 0.43, 0.69], "600 K": [0.54, 0.54, 0.52, 0.7], "900 K": [0.56, 0.56, 0.59, 0.68]}, "highest_power_factor_over_relaxation_time_1e10_W_per_m_K2_s": {"300 K": 4.8, "600 K": 14, "900 K": 25}, "doping_at_that_power_factor_per_cm3": {"300 K": 3e+20, "600 K": 4e+20, "900 K": 4e+20}, "seebeck_coefficient_at_that_power_factor_microvolt_per_K": {"300 K": -50, "600 K": -82, "900 K": -111}, "with_a_coefficient_of_at_least_100_microvolt_per_K": {"highest_power_factor_over_relaxation_time_1e10_W_per_m_K2_s": {"300 K": 4.1, "600 K": 12}, "doping_at_that_power_factor_per_cm3": {"300 K": 2e+19, "600 K": 2e+20}, "seebeck_coefficient_at_that_power_factor_microvolt_per_K": {"300 K": -167, "600 K": -101}}, "gap_of_these_bands_eV": 3.01}, "structure": {"cell": {"a": 3.907, "c": 15.058}, "sites": [["Rb", "1a", 0, 0, 0], ["Ca", "2g", 0, 0, 0.3506], ["Nb", "1d", 0.5, 0.5, 0.5], ["Nb", "2h", 0.5, 0.5, 0.2179], ["O", "2e", 0, 0.5, 0.5], ["O", "2h", 0.5, 0.5, 0.1005], ["O", "2h", 0.5, 0.5, 0.3708], ["O", "4i", 0, 0.5, 0.2464]], "relaxed_in": "r²SCAN", "starting_structure": "a calculated one from the Materials Project"}, "ground_state": {"method": "r²SCAN", "program": "dft", "energy_above_hull_meV_per_atom": 46, "magnetic_order": "none"}, "notes_on_the_results": {"notes": ["The bands are r²SCAN's, corrected by a fit to HSE06's own levels at 36 k-points. Near the edges the fit misses a point that is left out of it by about 4 meV, on average.", "The bands have a gap of 3.01 eV, against a gap of 2.08 eV in r²SCAN with spin–orbit coupling.", "The sums count the calculated bands' states within 1.2 eV of the band edges, with BoltzTraP2's limit on the Fermi function's argument (fd._FD_XMAX) set to 60. For the second set, our script finds the mean squared velocity at each energy in bins of 0.005 meV, on up to eight randomly shifted k-meshes.", "BoltzTraP2 interpolated the bands from 504 k-points that symmetry leaves distinct, and misses further points near the edges by about 1 meV. The crystal's lattice planes lie up to 15.1 Å apart, so each k-point near a band edge was put on a line of 16 across the zone, at right angles to those planes. As a check, the sums were repeated with lines of half as many, and with a Fourier series that is smoother from one line to the next, each time with other random shifts. That changes the given tables of Seebeck coefficients and conductivities by 4% or less, with a coefficient's size taken as at least 86 μV/K and at most 500. Any that it changes by over 5%, or doesn't give, is null, as is an axis's coefficient wherever its conductivity is. So is any mass or power factor that rests on one, or itself changes by over 10%, or whose best doping isn't settled. The values along an axis are null wherever it conducts under 2% as well as the best, since the fit's errors of a few meV can exceed the bands' own dispersion along it.", "The values without an axis are for grains of all orientations side by side. It can conduct under 5% as well along c as it does at best, so the coefficient there is of little use.", "The highest power factor is sought among the dopings of 10¹⁷ to 10²¹ per cm³ that give the coefficient the carriers' own sign, and leave the Fermi level within 0.5 eV of the gap. At 300 and 600 K its coefficient is under 100 μV/K in size, so the carriers' own conduction of heat would leave a poor thermoelectric.", "The remaining notes are on the crystal's structure and ground state.", "The crystal lies 46 meV per atom above another structure of this formula, one from OQMD in space group Pc."]}, "run_times": {"this_property": ["r²SCAN+SOC single point with band energies, 5 runs (16 atoms, 36 k-points): from 9 s (bands at 6 k-points) to 27 s (bands at 62 k-points) on 16 vCPUs, summing to 97 s.", "Gaussian-process model of a hybrid's correction to the bands, 3 runs: 1 to 2 s each on 4 vCPUs (Intel Xeon), summing to 4 s.", "HSE06+SOC single point with band energies, 2 runs (16 atoms, 18 k-points, light settings): 58 s (bands at 12 k-points) and 94 s (bands at 18 k-points) on 16 vCPUs (AMD EPYC).", "r²SCAN+SOC single point with band energies, 4 runs (16 atoms, 36 k-points): from 55 s to 98 s (both of those: bands at 90 k-points) on 16 vCPUs (Intel Xeon), summing to 4.8 min.", "BoltzTraP2, band interpolation and Boltzmann transport, 3 runs (16 atoms, 11 bands): from 13 s (276 irreducible k-points) to 26 s (504 irreducible k-points) on 4 vCPUs (AMD EPYC), summing to 59 s.", "Together these used 2.5 vCPU-hours."]}}